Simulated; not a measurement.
{"formula": "Zr2Al", "space_group": "P6_3/mmc", "property": "vacancy", "of": {"defect": "Al vacancy", "charge": 0}, "method": {"name": "r²SCAN supercell, relaxed in a fixed cell", "program": "dft", "known_error": "In 25 pure metals the vacancy's energy was 0.3 eV from the measured one on average and up to 1.1 eV off; no alloy or metallic compound was checked, and of magnetic compounds only two oxides, whose O vacancies were 0.3 and 0.9 eV too high."}, "notes": ["It is in a supercell of 48 atoms that repeats every 9.8 Å.", "In the compound the chemical potential of Al is at most its element's, and wherever it is lower, the vacancy costs less by as much."], "caution": "The crystal's structure or ground state is in some doubt; see the notes after the results.", "structure": {"cell": {"a": 4.899, "c": 5.937}, "sites": [["Zr", "2a", 0, 0, 0], ["Zr", "2c", "1/3", "2/3", 0.25], ["Al", "2d", "1/3", "2/3", 0.75]], "relaxed_in": "r²SCAN", "starting_structure": "a calculated one from the Materials Project"}, "values": {"formation_energy_with_its_atom_put_in_its_element_eV": 3.2, "the_same_with_no_atom_moved_eV": 3.58, "element_as": "fcc Al (space group Fm-3m)", "change_of_net_moment_muB": 0.0}, "ground_state": {"method": "r²SCAN", "program": "dft", "energy_above_hull_meV_per_atom": 11, "magnetic_order": "none"}, "notes_on_the_results": {"notes": ["Relaxing moves the nearest atoms: 11 Zr by between 0.26 Å inwards and 0.11 Å outwards.", "A learned potential (PET-OMat) gave DFT its first guess. It also pushed the atoms around this vacancy to look for other minima, and the lowest that it reached in that way led DFT to the same energy as another starting structure.", "The remaining notes are on the crystal's structure and ground state.", "Learned potentials relaxed some other structures of this formula and put them higher, and DFT didn't calculate them, so one may still be lower."]}, "run_times": {"this_property": ["The learned potential PET-OMat, relaxations of a supercell with a vacancy (47 atoms, 1 defect position): 37 s on 16 vCPUs (AMD EPYC).", "r²SCAN relaxation in a fixed cell, 3 runs (3×3×3 k-mesh): from 28 s (48 atoms, 5 steps) to 64 s (47 atoms, 12 steps) on 16 vCPUs (AMD EPYC), summing to 2.0 min.", "r²SCAN single point, 6 runs (47 atoms): from 15 s (3×3×3 k-mesh) to 95 s (3×3×3 k-mesh, spin-polarised) on 16 vCPUs (AMD EPYC), summing to 6.3 min.", "r²SCAN single point, 2 runs (6 atoms): 5 s (6×6×6 k-mesh) and 18 s (1,440 k-points) on 4 vCPUs (AMD EPYC).", "Together these used 2.4 vCPU-hours.", "Its runs, timed or not, include those on the perfect crystal, but not any shared ones behind its element's energy."]}}